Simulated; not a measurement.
{"formula": "GaAlN2", "space_group": "P3m1", "property": "point defect", "of": {"defect": "O on N's site", "site": ["N", "1b", "1/3", "2/3", 0.8698]}, "method": {"name": "r²SCAN supercell at one k-point, searched from several starting structures in PBEsol, corrected for its size, and set against HSE06's band edges", "program": "VASP 6.6.1, with our DFT code for the band edges and the permittivity, and pydefect 0.10.1 for the correction", "known_error": "Twenty donors' levels were 0.15 eV from measured ones on average, but the seven deeper than 0.1 eV were 0.4 off and the worst 1.4; formation energies were 0.5 eV off for Schottky and Frenkel pairs, nearly all in halides, and a like calculation of neutral oxygen vacancies was 0.8 eV off."}, "notes": ["Charges from +1 to −1 were calculated, in a supercell of 64 atoms whose images lie 9.8 Å apart. There, at one mean-value k-point, away from Γ, VASP relaxed eleven defect structures with PBEsol, and then, with r²SCAN, the best at each charge that the defect held. A relaxation stops, often at its first step in the second functional, once it is predicted to gain under 4 meV more in the first or 8 meV in the second, and that gain is counted. One that runs out of steps may have up to 50 meV left. The size correction (after Kumagai and Oba) uses a static permittivity of 8.6 to 9.7 by axis. Of two sites it is on the one that is lowest at a charge of +1, by 0.08 eV in PBEsol. Its other charges were started only there, and on another site its levels may differ.", "The remaining notes are on the crystal's structure and ground state.", "The gap in r²SCAN is typically 20 to 30% too narrow, by our tests."], "caution": "Some of these results are doubtful; see the notes after them.", "structure": {"cell": {"a": 3.143, "c": 5.093}, "sites": [["Ga", "1a", 0, 0, 0], ["Al", "1b", "1/3", "2/3", 0.498], ["N", "1a", 0, 0, 0.3851], ["N", "1b", "1/3", "2/3", 0.8698]], "relaxed_in": "r²SCAN", "starting_structure": "a calculated one from the Materials Project"}, "values": {"host_band_gap_eV": 4.21, "stable_charges": [1, 0], "further_charges_may_be_stable": true, "transition_levels": [{"charges": "+1/0", "above_valence_band_eV": null, "below_conduction_band_eV": null}], "formation_energy_with_fermi_level_at_valence_band_top_eV": {"+1": -1.68, "0": null, "-1": 6.59}, "formation_energy_with_fermi_level_in_mid_gap_eV": 0.43, "growth_for_these_energies": {"favours_the_defect": "most", "chemical_potentials_from_elements_at_0_K_eV": {"O": -4.21, "N": -1.31}, "in_equilibrium_with": ["the phases into which the crystal would decompose, in its place", "elemental Ga", "solid GaN from the Materials Project", "solid Al₂O₃ from the Materials Project"]}, "unpaired_electrons": {"+1": 0, "0": 1}}, "ground_state": {"method": "r²SCAN", "program": "our DFT code", "energy_above_hull_meV_per_atom": 8, "magnetic_order": "none"}, "notes_on_the_results": {"notes": ["Aligned by the mean electrostatic potential, HSE06's valence-band top lies 0.61 eV below r²SCAN's, and its conduction-band bottom 0.21 eV above r²SCAN's, whose gap is 3.39 eV with the supercell's settings. Unless it is said below, a deep level stays put while those edges move, so its depth changes by that edge's shift.", "It isn't known whether the defect can turn negative.", "At a charge of +1, it has 1 Al at 1.91 Å and 3 Ga at 2.01 Å, where N had 1 Al at 1.89 Å and 3 Ga at 1.93 Å. At a charge of 0 the defect has the localised electron. 27% of its orbital is on one Ga, with 15% on one O and 10% on one N nearby. The Ga's 3 bonds to N, of 1.91 to 1.94 Å, lengthen by 0.05 Å, and its bond to O, of 2.01 Å, lengthens by 0.21 Å.", "At a charge of −1 it or the atoms near it can rearrange, but the best such structure that was found misses being stable by 0.01 eV where it comes nearest: it has 1 Al at 1.74 Å and 2 Ga at 1.92 Å, where N had 1 Al at 1.89 Å and 3 Ga at 1.93 Å (of which 1 Ga is now 2.75 Å away), and lies 0.9 Å off the site.", "These energies put the crystal 8 meV per atom above its competing phases of other formulas, which is within the functional's error, so it is taken as level with them, which narrows the chemical potentials' range or fixes them.", "The following capture's numbers are only for information, and aren't settled, since the energy of one of its two charges isn't. At a charge of 0 the defect can capture a hole from the valence-band top, which frees 4.05 eV. The atoms then move, by 1.9 amu^½ Å in mass-weighted distance, and give 0.93 eV to phonons, so the emission peaks at 3.12 eV. Of that relaxation, 0.20 eV is the correction for the cell's size, mostly for the ions' polarisation beyond it. The motion and its forces are only those within the cell. By the forces that set off that motion, the phonons' mean energy is 61 meV, and so the Huang–Rhys factor is 15. That makes the band 0.56 eV wide at half its height in the cold, and 0.62 eV at 300 K. The two states' parabolas cross 2.6 eV up, which is the classical barrier to capture without light. Any error in HSE06's gap passes into these energies.", "At a charge of 0 the electron is loosely trapped. In our tests such ones came out up to 1.1 eV deeper than in HSE06, so that charge's energy and levels aren't settled.", "These numbers aren't settled, and are only for information. With the Fermi level at the valence-band top, the formation energy came out at 2.37 eV at a charge of 0. A localised carrier's energy is from an orbital of the distorted cell without it, and moves with its band edge from r²SCAN to HSE06. Counted from the valence-band top, the runs put the level (+1/0) at 4.05 eV.", "N₂ and O₂ are taken as no richer than at 1000 K and 1 bar, and all else is at 0 K. With the Fermi level less than 1.68 eV above the valence-band top its energy is below zero, so it would form until it had pushed the Fermi level back.", "Only the nearest neighbours are listed, so longer bonds may be left out. HSE06 often makes so wide a gap too narrow, by a few tenths of an eV or, in the widest, by over 2 eV, so levels may lie further from one edge or both than is given, and one just inside the true gap may be missed. The edges' error also passes into the formation energies of charged states, and of those with a shallow or localised carrier."]}, "run_times": {"this_property": ["Our DFT code, r²SCAN single point (4 atoms, 243 k-points): 3 s on 4 vCPUs (AMD EPYC 9R45).", "Our DFT code, HSE06 single point (4 atoms, 144 k-points): 5 s on 16 vCPUs (AMD EPYC).", "Our DFT code, r²SCAN single point with band energies (4 atoms, 450 k-points, bands at 4 k-points): 4 s on 4 vCPUs (AMD EPYC).", "Our DFT code, r²SCAN DFPT Γ-point phonons, permittivity and Born charges with their ground state (4 atoms, 243 k-points, further k-points of its own for the field's response): 25 s on 4 vCPUs (Intel Xeon Platinum 8259CL).", "pydefect, finite-size charge corrections, 16 runs: 2 to 3 s each on 4 vCPUs, summing to 37 s.", "Its runs, timed or not, include those on the perfect crystal, and any on an element, but not those behind its hull of competing phases."]}}